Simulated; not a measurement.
{"formula": "LiPtBe4", "space_group": "F-43m", "property": "Bader charges", "method": {"name": "r²SCAN, with Bader's analysis of the density", "program": "our DFT code", "known_error": "In our tests on over 100 crystals, our DFT code's and VASP's mean charges of an element differed by 0.01 e in the median, and by about 0.3 e at most, in perchlorates, where our DFT code's match a calculation with all the electrons."}, "notes": ["A Bader charge is not an oxidation state: in a salt it's usually smaller, and in an alloy it also counts how the atoms share the space.", "Our own script averages the atoms' charges, and gives any maximum of the density on a bond between two like atoms of a non-metal or metalloid to those atoms.", "Electrons between the atoms, as in an electride, count as an atom's unless the density has a maximum there.", "The values leave out spin–orbit coupling."], "structure": {"cell": {"a": 6.093}, "sites": [["Li", "4a", 0, 0, 0], ["Pt", "4c", 0.25, 0.25, 0.25], ["Be", "16e", 0.6246, 0.6246, 0.6246]], "relaxed_in": "r²SCAN", "starting_structure": "a calculated one from the Alexandria database"}, "values": {"mean_charges_e": {"Li": 0.84, "Pt": -3.45, "Be": 1.45}, "mean_basin_volumes_Å3": {"Li": 2.8, "Pt": 30.7, "Be": 2.6}, "electrons_outside_the_atoms_per_formula_unit": 3.2}, "ground_state": {"method": "r²SCAN", "program": "our DFT code", "energy_above_hull_meV_per_atom": 0, "magnetic_order": "none"}, "notes_on_the_results": {"notes": ["The density has maxima away from the nuclei, whose 3.20 electrons per formula unit belong to no atom.", "The basins leave out 23% of the cell, where the density is under 0.001 electrons per bohr³ or belongs to no atom."]}, "run_times": {"this_property": ["Our DFT code, r²SCAN single point with Bader charges (6 atoms, 12×12×12 k-mesh): 28 s on 4 vCPUs (AMD EPYC)."]}}